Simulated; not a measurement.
{"formula": "Au5In", "space_group": "Cmmm", "property": "Bader charges", "method": {"name": "r²SCAN, with Bader's analysis of the density", "program": "our DFT code", "known_error": "In our tests on over 100 crystals, our DFT code's and VASP's mean charges of an element differed by 0.01 e in the median, and by about 0.3 e at most, in perchlorates, where our DFT code's match a calculation with all the electrons."}, "notes": ["Sites are numbered by element in the order of the structure's list, and are given only where an element's atoms differ by 0.05 e or more.", "A Bader charge is not an oxidation state: in a salt it's usually smaller, and in an alloy it also counts how the atoms share the space.", "Our own script averages the atoms' charges, and gives any maximum of the density on a bond between two like atoms of a non-metal or metalloid to those atoms.", "Electrons between the atoms, as in an electride, count as an atom's unless the density has a maximum there.", "The values leave out spin–orbit coupling."], "caution": "The crystal's structure or ground state is in some doubt; see the notes after the results.", "values": {"mean_charges_e": {"Au": -0.19, "In": 0.95}, "charges_of_unlike_sites_e": {"Au1": -0.29, "Au2": -0.16, "Au3": -0.17}, "mean_basin_volumes_Å3": {"Au": 18.7, "In": 15.1}}, "structure": {"cell": {"a": 4.149, "b": 12.497, "c": 4.186}, "sites": [["Au", "2a", 0, 0, 0], ["Au", "4i", 0, 0.3312, 0], ["Au", "4j", 0, 0.1648, 0.5], ["In", "2c", 0.5, 0, 0.5]], "relaxed_in": "r²SCAN", "starting_structure": "a calculated one from the Alexandria database"}, "ground_state": {"method": "r²SCAN", "program": "our DFT code", "energy_above_hull_meV_per_atom": 6, "magnetic_order": "none"}, "notes_on_the_results": {"notes": ["The remaining notes are on the crystal's structure and ground state.", "The crystal's relaxation began in space group P2/m with 6 atoms in the primitive cell, and ended within 0.03 Å of the higher symmetry of space group Cmmm.", "Another structure of this formula, one from Alexandria in space group R32, lies 6 meV per atom below the crystal."]}, "run_times": {"this_property": ["Our DFT code, r²SCAN single point with Bader charges (6 atoms, 768 k-points): 34 s on 4 vCPUs (Intel Xeon)."]}}